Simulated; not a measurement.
{"material": "amorphous Al₀.₉Sn₀.₁O₀.₉₄N₀.₄ on GaN", "family": "amorphous insulators on GaN and silicon carbide", "design": {"channel": "GaN", "host": "Al", "guest": "Sn", "share": 0.1, "nitrogen": 0.3}, "what": "one periodic stack of amorphous Al₀.₉Sn₀.₁O₀.₉₄N₀.₄ and GaN(0001), with two interfaces", "formula": "Al52Ga120Sn6H18N146O60", "method": "Quenched from the melt with the learned potential PET-MAD, and partly relaxed in r²SCAN with the channel's inner planes held. The barriers use this stack's line-up, HSE06 edges for the channel, and dielectric-dependent PBE0 edges for the vibrating glass. The channel is two mirrored halves, whose backs are capped with hydrogen and face each other across a gap.", "check_against_measurements": {"summary": "Barriers for holes were compared with 18 photoemission values from three groups, mostly of simple oxides on GaN. A change of insulator within one group's values was 0.63 eV off, against 1.03 eV for predicting no change, but among the metal oxides alone it was hardly better than predicting no change. Barriers for electrons failed the same check (1.6 eV off, no better than no change), and oxynitrides, the interface's own dipole and the other properties are unchecked.", "properties": {"barrier for holes": {"bar": "missed, with an error in a change of 0.63 eV, where 0.5 was allowed and predicting no change gives 1.03", "least_change_taken_as_resolved": "0.65 eV"}}, "failed": {"barrier for electrons": "an error in a change of 1.63 eV, against a bar of 0.50 and 1.60 for predicting no change"}}, "known_limit": "Against 12 measured cases on GaN and SiC, ten of this method's conduction edges were within about 0.8 eV, as often high as low. MgO's was about 3 eV too low, and that of an oxide of Al and Ti 1.5 eV too high. So a change in the barrier for electrons between insulators was no better than predicting none.", "caveats": ["By our own rule, a cell is partly crystallised if its cations' strongest Bragg peak is over half a perfect crystal's. Glassy ones have 0.15 to 0.4 of it, and some lie between.", "The hybrid's gaps of these glasses can miss those of real films by about 2 eV either way. Silica's is 9.9 eV against a measured 8.9 (Afanas'ev and Stesmans, 2000), and MgO's barriers on GaN are 2.3 eV for holes and 0.1 for electrons, against a measured 1.2 and 2.8 (Supardan and colleagues, 2019)."], "against_photoemission": "This very pair wasn't compared. In the check's Al₂O₃ on GaN, the insulator's conduction edge over the channel's valence edge is 0.13 eV above the median of 3 series of measurements (whose values span 0.8 eV), and the barrier for holes is within 0.1 eV of the median of 2 series of measurements (whose values span 0.8 eV). Nitrogen moves the valence edge, and this design may miss by another amount.", "quench_ps": 13.8, "partly_crystallised": false, "strongest_bragg_peak_of_the_cations": 0.234, "barriers_ev": {"electrons": 0.412, "holes": 0.829}, "r2scan_gap_at_one_k_point_ev": 1.094, "largest_force_left_ev_angstrom": 0.049, "structure_from_learned_potential": {"lattice_angstrom": [[9.567, 5.524, 0.0], [-9.567, 5.524, 0.0], [0.0, 0.0, 48.199]], "sites_fractional": [["Ga", 0.0094, 0.5111, 0.5839], ["Ga", 0.1647, 0.8378, 0.5825], ["Ga", 0.9932, 0.0011, 0.5801], ["Ga", 0.1639, 0.3342, 0.5815], ["Ga", 0.3375, 0.6667, 0.5837], ["Ga", 0.3267, 0.1656, 0.5821], ["Ga", 0.4936, 0.4979, 0.5825], ["Ga", 0.6637, 0.8368, 0.5839], ["Ga", 0.4963, 0.0027, 0.5826], ["Ga", 0.6662, 0.3335, 0.576], ["Ga", 0.8249, 0.6641, 0.5824], ["Ga", 0.8316, 0.1675, 0.5802], ["N", 0.1716, 0.6736, 0.569], ["N", 0.33, 0.0032, 0.5685], ["N", 0.1629, 0.167, 0.5677], ["N", 0.3303, 0.4961, 0.5677], ["N", 0.4977, 0.8363, 0.5686], ["N", 0.4977, 0.3319, 0.5694], ["N", 0.6608, 0.6653, 0.5697], ["N", 0.8284, 0.0001, 0.5675], ["N", 0.666, 0.168, 0.5678], ["N", 0.8357, 0.5009, 0.5695], ["N", 0.9925, 0.8308, 0.5691], ["N", 0.9986, 0.3394, 0.5697], ["Ga", 0.1686, 0.6681, 0.5288], ["Ga", 0.333, 1.0, 0.5283], ["Ga", 0.1663, 0.1669, 0.5278], ["Ga", 0.3329, 0.5, 0.528], ["Ga", 0.4994, 0.833, 0.5288], ["Ga", 0.4979, 0.3331, 0.5278], ["Ga", 0.6658, 0.6672, 0.5288], ["Ga", 0.8321, 0.9989, 0.5277], ["Ga", 0.666, 0.1649, 0.5272], ["Ga", 0.8359, 0.5017, 0.5279], ["Ga", 0.9996, 0.8331, 0.5284], ["Ga", 0.0005, 0.3349, 0.5285], ["N", 0.0, 0.5, 0.515], ["N", 0.1667, 0.8333, 0.515], ["N", 0.0, 0.0, 0.515], ["N", 0.1667, 0.3333, 0.515], ["N", 0.3333, 0.6667, 0.515], ["N", 0.3333, 0.1667, 0.515], ["N", 0.5, 0.5, 0.515], ["N", 0.6667, 0.8333, 0.515], ["N", 0.5, 0.0, 0.515], ["N", 0.6667, 0.3333, 0.515], ["N", 0.8333, 0.6667, 0.515], ["N", 0.8333, 0.1667, 0.515], ["Ga", 0.0, 0.5, 0.4744], ["Ga", 0.1667, 0.8333, 0.4744], ["Ga", 0.0, 0.0, 0.4744], ["Ga", 0.1667, 0.3333, 0.4744], ["Ga", 0.3333, 0.6667, 0.4744], ["Ga", 0.3333, 0.1667, 0.4744], ["Ga", 0.5, 0.5, 0.4744], ["Ga", 0.6667, 0.8333, 0.4744], ["Ga", 0.5, 0.0, 0.4744], ["Ga", 0.6667, 0.3333, 0.4744], ["Ga", 0.8333, 0.6667, 0.4744], ["Ga", 0.8333, 0.1667, 0.4744], ["N", 0.1667, 0.6667, 0.4611], ["N", 0.3333, 1.0, 0.4611], ["N", 0.1667, 0.1667, 0.4611], ["N", 0.3333, 0.5, 0.4611], ["N", 0.5, 0.8333, 0.4611], ["N", 0.5, 0.3333, 0.4611], ["N", 0.6667, 0.6667, 0.4611], ["N", 0.8333, 1.0, 0.4611], ["N", 0.6667, 0.1667, 0.4611], ["N", 0.8333, 0.5, 0.4611], ["N", 0.0, 0.8333, 0.4611], ["N", 1.0, 0.3333, 0.4611], ["Ga", 0.1667, 0.6667, 0.4205], ["Ga", 0.3333, 1.0, 0.4205], ["Ga", 0.1667, 0.1667, 0.4205], ["Ga", 0.3333, 0.5, 0.4205], ["Ga", 0.5, 0.8333, 0.4205], ["Ga", 0.5, 0.3333, 0.4205], ["Ga", 0.6667, 0.6667, 0.4205], ["Ga", 0.8333, 1.0, 0.4205], ["Ga", 0.6667, 0.1667, 0.4205], ["Ga", 0.8333, 0.5, 0.4205], ["Ga", 0.0, 0.8333, 0.4205], ["Ga", 1.0, 0.3333, 0.4205], ["N", 0.0, 0.5, 0.4072], ["N", 0.1667, 0.8333, 0.4072], ["N", 0.0, 0.0, 0.4072], ["N", 0.1667, 0.3333, 0.4072], ["N", 0.3333, 0.6667, 0.4072], ["N", 0.3333, 0.1667, 0.4072], ["N", 0.5, 0.5, 0.4072], ["N", 0.6667, 0.8333, 0.4072], ["N", 0.5, 0.0, 0.4072], ["N", 0.6667, 0.3333, 0.4072], ["N", 0.8333, 0.6667, 0.4072], ["N", 0.8333, 0.1667, 0.4072], ["Ga", 0.0, 0.5, 0.3666], ["Ga", 0.1667, 0.8333, 0.3666], ["Ga", 0.0, 0.0, 0.3666], ["Ga", 0.1667, 0.3333, 0.3666], ["Ga", 0.3333, 0.6667, 0.3666], ["Ga", 0.3333, 0.1667, 0.3666], ["Ga", 0.5, 0.5, 0.3666], ["Ga", 0.6667, 0.8333, 0.3666], ["Ga", 0.5, 0.0, 0.3666], ["Ga", 0.6667, 0.3333, 0.3666], ["Ga", 0.8333, 0.6667, 0.3666], ["Ga", 0.8333, 0.1667, 0.3666], ["N", 0.1667, 0.6667, 0.3533], ["N", 0.3333, 1.0, 0.3533], ["N", 0.1667, 0.1667, 0.3533], ["N", 0.3333, 0.5, 0.3533], ["N", 0.5, 0.8333, 0.3533], ["N", 0.5, 0.3333, 0.3533], ["N", 0.6667, 0.6667, 0.3533], ["N", 0.8333, 1.0, 0.3533], ["N", 0.6667, 0.1667, 0.3533], ["N", 0.8333, 0.5, 0.3533], ["N", 0.0, 0.8333, 0.3533], ["N", 1.0, 0.3333, 0.3533], ["H", 0.3333, 1.0, 0.3321], ["H", 0.1667, 0.1667, 0.3321], ["H", 0.3333, 0.5, 0.3321], ["H", 0.5, 0.8333, 0.3321], ["H", 0.6667, 0.6667, 0.3321], ["H", 0.6667, 0.1667, 0.3321], ["H", 0.8333, 0.5, 0.3321], ["H", 0.0, 0.8333, 0.3321], ["H", 1.0, 0.3333, 0.3321], ["Ga", 0.9986, 0.4879, 0.9952], ["Ga", 0.1635, 0.8283, 0.0008], ["Ga", 0.0097, 0.0075, 0.0006], ["Ga", 0.171, 0.3346, 0.0022], ["Ga", 0.3335, 0.6673, 0.0028], ["Ga", 0.3289, 0.1661, 0.9962], ["Ga", 0.5032, 0.4972, 0.003], ["Ga", 0.6706, 0.8291, 0.0011], ["Ga", 0.493, 0.9933, 0.9967], ["Ga", 0.6649, 0.3264, 0.998], ["Ga", 0.8444, 0.6652, 0.0011], ["Ga", 0.8244, 0.1532, 0.9991], ["N", 0.1606, 0.6568, 0.0134], ["N", 0.3303, 0.9981, 0.0124], ["N", 0.1749, 0.1716, 0.015], ["N", 0.3386, 0.5032, 0.015], ["N", 0.5047, 0.8341, 0.0128], ["N", 0.5011, 0.3286, 0.0124], ["N", 0.6739, 0.6642, 0.0138], ["N", 0.8335, 0.9951, 0.0141], ["N", 0.6613, 0.1598, 0.0122], ["N", 0.8341, 0.4921, 0.0119], ["N", 0.0021, 0.8352, 0.0138], ["N", 0.9953, 0.324, 0.0116], ["Ga", 0.1646, 0.6646, 0.0536], ["Ga", 0.3334, 0.0007, 0.0528], ["Ga", 0.1687, 0.1671, 0.0543], ["Ga", 0.3339, 0.5004, 0.0549], ["Ga", 0.5013, 0.835, 0.0536], ["Ga", 0.4997, 0.3309, 0.0532], ["Ga", 0.6682, 0.6669, 0.0543], ["Ga", 0.8339, 0.0001, 0.054], ["Ga", 0.6656, 0.1654, 0.0529], ["Ga", 0.8334, 0.4978, 0.0529], ["Ga", 0.0006, 0.8341, 0.0541], ["Ga", 0.9987, 0.3324, 0.0529], ["N", 0.0, 0.5, 0.0672], ["N", 0.1667, 0.8333, 0.0672], ["N", 0.0, 0.0, 0.0672], ["N", 0.1667, 0.3333, 0.0672], ["N", 0.3333, 0.6667, 0.0672], ["N", 0.3333, 0.1667, 0.0672], ["N", 0.5, 0.5, 0.0672], ["N", 0.6667, 0.8333, 0.0672], ["N", 0.5, 0.0, 0.0672], ["N", 0.6667, 0.3333, 0.0672], ["N", 0.8333, 0.6667, 0.0672], ["N", 0.8333, 0.1667, 0.0672], ["Ga", 0.0, 0.5, 0.1078], ["Ga", 0.1667, 0.8333, 0.1078], ["Ga", 0.0, 0.0, 0.1078], ["Ga", 0.1667, 0.3333, 0.1078], ["Ga", 0.3333, 0.6667, 0.1078], ["Ga", 0.3333, 0.1667, 0.1078], ["Ga", 0.5, 0.5, 0.1078], ["Ga", 0.6667, 0.8333, 0.1078], ["Ga", 0.5, 0.0, 0.1078], ["Ga", 0.6667, 0.3333, 0.1078], ["Ga", 0.8333, 0.6667, 0.1078], ["Ga", 0.8333, 0.1667, 0.1078], ["N", 0.1667, 0.6667, 0.1211], ["N", 0.3333, 1.0, 0.1211], ["N", 0.1667, 0.1667, 0.1211], ["N", 0.3333, 0.5, 0.1211], ["N", 0.5, 0.8333, 0.1211], ["N", 0.5, 0.3333, 0.1211], ["N", 0.6667, 0.6667, 0.1211], ["N", 0.8333, 1.0, 0.1211], ["N", 0.6667, 0.1667, 0.1211], ["N", 0.8333, 0.5, 0.1211], ["N", 0.0, 0.8333, 0.1211], ["N", 1.0, 0.3333, 0.1211], ["Ga", 0.1667, 0.6667, 0.1617], ["Ga", 0.3333, 1.0, 0.1617], ["Ga", 0.1667, 0.1667, 0.1617], ["Ga", 0.3333, 0.5, 0.1617], ["Ga", 0.5, 0.8333, 0.1617], ["Ga", 0.5, 0.3333, 0.1617], ["Ga", 0.6667, 0.6667, 0.1617], ["Ga", 0.8333, 1.0, 0.1617], ["Ga", 0.6667, 0.1667, 0.1617], ["Ga", 0.8333, 0.5, 0.1617], ["Ga", 0.0, 0.8333, 0.1617], ["Ga", 1.0, 0.3333, 0.1617], ["N", 0.0, 0.5, 0.1749], ["N", 0.1667, 0.8333, 0.1749], ["N", 0.0, 0.0, 0.1749], ["N", 0.1667, 0.3333, 0.1749], ["N", 0.3333, 0.6667, 0.1749], ["N", 0.3333, 0.1667, 0.1749], ["N", 0.5, 0.5, 0.1749], ["N", 0.6667, 0.8333, 0.1749], ["N", 0.5, 0.0, 0.1749], ["N", 0.6667, 0.3333, 0.1749], ["N", 0.8333, 0.6667, 0.1749], ["N", 0.8333, 0.1667, 0.1749], ["Ga", 0.0, 0.5, 0.2155], ["Ga", 0.1667, 0.8333, 0.2155], ["Ga", 0.0, 0.0, 0.2155], ["Ga", 0.1667, 0.3333, 0.2155], ["Ga", 0.3333, 0.6667, 0.2155], ["Ga", 0.3333, 0.1667, 0.2155], ["Ga", 0.5, 0.5, 0.2155], ["Ga", 0.6667, 0.8333, 0.2155], ["Ga", 0.5, 0.0, 0.2155], ["Ga", 0.6667, 0.3333, 0.2155], ["Ga", 0.8333, 0.6667, 0.2155], ["Ga", 0.8333, 0.1667, 0.2155], ["N", 0.1667, 0.6667, 0.2288], ["N", 0.3333, 1.0, 0.2288], ["N", 0.1667, 0.1667, 0.2288], ["N", 0.3333, 0.5, 0.2288], ["N", 0.5, 0.8333, 0.2288], ["N", 0.5, 0.3333, 0.2288], ["N", 0.6667, 0.6667, 0.2288], ["N", 0.8333, 1.0, 0.2288], ["N", 0.6667, 0.1667, 0.2288], ["N", 0.8333, 0.5, 0.2288], ["N", 0.0, 0.8333, 0.2288], ["N", 1.0, 0.3333, 0.2288], ["H", 0.3333, 1.0, 0.25], ["H", 0.1667, 0.1667, 0.25], ["H", 0.3333, 0.5, 0.25], ["H", 0.5, 0.8333, 0.25], ["H", 0.6667, 0.6667, 0.25], ["H", 0.6667, 0.1667, 0.25], ["H", 0.8333, 0.5, 0.25], ["H", 0.0, 0.8333, 0.25], ["H", 1.0, 0.3333, 0.25], ["O", 0.1277, 0.2715, 0.824], ["Al", 0.7358, 0.5306, 0.8007], ["Al", 0.043, 0.1139, 0.8458], ["Al", 0.9806, 0.165, 0.634], ["O", 0.657, 0.3378, 0.8073], ["O", 0.3674, 0.829, 0.8659], ["Sn", 0.1463, 0.4794, 0.9133], ["Al", 0.2132, 0.7818, 0.7323], ["Al", 0.7317, 0.536, 0.6531], ["O", 0.8267, 0.6326, 0.6205], ["O", 0.7359, 0.6875, 0.8152], ["O", 0.5196, 0.1272, 0.913], ["O", 0.7308, 0.4214, 0.7313], ["Sn", 0.5706, 0.8733, 0.7388], ["Al", 0.8702, 0.8637, 0.8024], ["Al", 0.8862, 0.9587, 0.7359], ["Al", 0.2393, 0.0227, 0.6909], ["O", 0.8496, 0.9805, 0.9143], ["N", 0.7768, 0.2063, 0.9128], ["Al", 0.4603, 0.1501, 0.9455], ["Al", 0.3698, 0.534, 0.9518], ["O", 0.1031, 0.9968, 0.6686], ["Al", 0.5629, 0.17, 0.6562], ["N", 0.3908, 0.0422, 0.6707], ["O", 0.259, 0.9262, 0.7568], ["O", 0.0842, 0.2591, 0.9208], ["N", 0.0215, 0.0617, 0.9641], ["O", 0.1444, 0.7833, 0.9634], ["Al", 0.7875, 0.3661, 0.8327], ["Al", 0.2581, 0.2902, 0.8004], ["N", 0.3697, 0.0032, 0.8118], ["Al", 0.9663, 0.7149, 0.841], ["Al", 0.3328, 0.9292, 0.6393], ["Al", 0.5335, 0.8698, 0.8773], ["N", 0.9613, 0.1868, 0.867], ["Al", 0.2987, 0.7972, 0.9468], ["Al", 0.6588, 0.0079, 0.6336], ["N", 0.2605, 0.1349, 0.7199], ["N", 0.829, 0.8507, 0.7668], ["O", 0.5297, 0.9295, 0.774], ["N", 0.9749, 0.4678, 0.9554], ["O", 0.4649, 0.1506, 0.861], ["O", 0.8675, 0.257, 0.7158], ["O", 0.1135, 0.5141, 0.8193], ["Al", 0.314, 0.3317, 0.6358], ["N", 0.1131, 0.5013, 0.8727], ["O", 0.2071, 0.1132, 0.7878], ["Al", 0.1955, 0.9986, 0.8175], ["O", 0.0501, 0.5723, 0.6215], ["O", 0.8259, 0.1486, 0.6188], ["O", 0.8629, 0.5462, 0.8272], ["Al", 0.4554, 0.8946, 0.6814], ["Al", 0.4804, 0.2055, 0.8018], ["Al", 0.296, 0.3029, 0.7078], ["Al", 0.127, 0.3521, 0.6804], ["N", 0.335, 0.6182, 0.6207], ["N", 0.7418, 0.9473, 0.713], ["Al", 0.3585, 0.8895, 0.7809], ["O", 0.463, 0.2111, 0.7652], ["Sn", 0.1779, 0.5173, 0.7827], ["Al", 0.187, 0.6959, 0.8771], ["N", 0.6245, 0.0391, 0.8584], ["Al", 0.9988, 0.691, 0.6342], ["N", 0.1729, 0.6931, 0.9168], ["Al", 0.5656, 0.3589, 0.7441], ["N", 0.6611, 0.8493, 0.6224], ["O", 0.8503, 0.6573, 0.9613], ["O", 0.2286, 0.3759, 0.9652], ["O", 0.9971, 0.0248, 0.6187], ["O", 0.3984, 0.8462, 0.7175], ["O", 0.5781, 0.8944, 0.9136], ["Al", 0.8517, 0.9918, 0.9519], ["O", 0.5246, 0.5395, 0.9644], ["O", 0.9911, 0.1238, 0.748], ["N", 0.6007, 0.7492, 0.8724], ["O", 0.0217, 0.6321, 0.7269], ["O", 0.0054, 0.4092, 0.7586], ["O", 0.5522, 0.6818, 0.7347], ["Al", 0.3974, 0.2602, 0.8559], ["O", 0.1204, 0.7781, 0.857], ["N", 0.8553, 0.9612, 0.8326], ["O", 0.7171, 0.8188, 0.9614], ["O", 0.7292, 0.3505, 0.8671], ["Al", 0.802, 0.0983, 0.8445], ["O", 0.1201, 0.4955, 0.6707], ["O", 0.8329, 0.7016, 0.866], ["O", 0.8663, 0.5751, 0.7733], ["Al", 0.693, 0.8257, 0.9072], ["O", 0.8332, 0.5117, 0.9166], ["Al", 0.6948, 0.6526, 0.9518], ["O", 0.6506, 0.6295, 0.6673], ["Al", 0.8072, 0.3554, 0.9366], ["O", 0.16, 0.8465, 0.7034], ["Al", 0.1367, 0.0144, 0.6343], ["Al", 0.2766, 0.0937, 0.7543], ["Al", 0.0054, 0.6408, 0.942], ["Al", 0.8998, 0.477, 0.7446], ["O", 0.1451, 0.3053, 0.6202], ["Al", 0.1724, 0.208, 0.9485], ["Al", 0.0062, 0.2761, 0.7361], ["O", 0.6071, 0.5099, 0.7699], ["Sn", 0.5173, 0.6701, 0.6413], ["Al", 0.2027, 0.6055, 0.6442], ["N", 0.5076, 0.0308, 0.621], ["N", 0.6457, 0.0631, 0.6696], ["Sn", 0.7145, 0.5097, 0.8856], ["O", 0.9623, 0.1879, 0.6696], ["N", 0.3265, 0.1852, 0.9566], ["O", 0.4773, 0.4716, 0.621], ["N", 0.1537, 0.8624, 0.622], ["Al", 0.9817, 0.7236, 0.6993], ["O", 0.1983, 0.0998, 0.8478], ["O", 0.4053, 0.2979, 0.8191], ["Al", 0.4387, 0.9927, 0.8469], ["O", 0.8654, 0.2671, 0.8274], ["Al", 0.801, 0.1213, 0.6917], ["O", 0.664, 0.6533, 0.9155], ["O", 0.2548, 0.7101, 0.7664], ["N", 0.2838, 0.3392, 0.6713], ["O", 0.6473, 0.2893, 0.9583], ["N", 0.508, 0.4296, 0.8748], ["O", 0.7591, 0.0788, 0.9621], ["Al", 0.4592, 0.5232, 0.754], ["Al", 0.6721, 0.7543, 0.6958], ["N", 0.8472, 0.77, 0.7117], ["O", 0.1632, 0.3518, 0.7169], ["Al", 0.0535, 0.3707, 0.8442], ["Sn", 0.7897, 0.6722, 0.749], ["O", 0.0217, 0.8531, 0.8145], ["O", 0.5297, 0.7682, 0.6788], ["O", 0.3416, 0.6727, 0.9638], ["O", 0.9173, 0.636, 0.6674], ["Al", 0.6373, 0.1818, 0.8844], ["Al", 0.9197, 0.1676, 0.9034], ["Al", 0.6246, 0.0519, 0.9347], ["N", 0.3089, 0.442, 0.777], ["Al", 0.487, 0.5679, 0.891], ["O", 0.4559, 0.4105, 0.7273], ["O", 0.6493, 0.3535, 0.6518], ["N", 0.3548, 0.5402, 0.9149], ["Al", 0.7376, 0.7732, 0.848], ["N", 0.4567, 0.9794, 0.9574], ["O", 0.3082, 0.7809, 0.6582], ["O", 0.295, 0.1694, 0.6207]]}, "structure_after_r2scan": {"lattice_angstrom": [[9.567, 5.524, 0.0], [-9.567, 5.524, 0.0], [0.0, 0.0, 48.199]], "sites_fractional": [["Ga", 0.0103, 0.5126, 0.5839], ["Ga", 0.1663, 0.8394, 0.5827], ["Ga", 0.9939, 0.0019, 0.58], ["Ga", 0.1652, 0.3353, 0.5817], ["Ga", 0.338, 0.6671, 0.5839], ["Ga", 0.328, 0.1675, 0.5824], ["Ga", 0.4943, 0.4987, 0.5826], ["Ga", 0.6646, 0.839, 0.5843], ["Ga", 0.4966, 0.004, 0.5832], ["Ga", 0.6668, 0.3341, 0.5766], ["Ga", 0.826, 0.665, 0.5823], ["Ga", 0.8322, 0.1688, 0.5803], ["N", 0.1727, 0.675, 0.5691], ["N", 0.331, 0.0048, 0.5687], ["N", 0.1639, 0.1681, 0.5677], ["N", 0.3311, 0.4971, 0.5678], ["N", 0.4981, 0.8374, 0.5689], ["N", 0.4985, 0.333, 0.5694], ["N", 0.6616, 0.6669, 0.57], ["N", 0.8295, 0.0016, 0.5676], ["N", 0.6664, 0.1685, 0.568], ["N", 0.8364, 0.5016, 0.5695], ["N", 0.9939, 0.8322, 0.5691], ["N", 0.9997, 0.3405, 0.5699], ["Ga", 0.169, 0.6685, 0.5288], ["Ga", 0.3331, 0.0002, 0.5285], ["Ga", 0.1665, 0.1672, 0.5279], ["Ga", 0.3329, 0.5001, 0.5281], ["Ga", 0.4993, 0.8333, 0.529], ["Ga", 0.498, 0.3333, 0.5279], ["Ga", 0.6657, 0.6674, 0.529], ["Ga", 0.8321, 0.999, 0.5278], ["Ga", 0.666, 0.165, 0.5274], ["Ga", 0.8358, 0.5016, 0.528], ["Ga", 0.9997, 0.8332, 0.5285], ["Ga", 0.0007, 0.3351, 0.5286], ["N", 0.0, 0.5, 0.515], ["N", 0.1667, 0.8333, 0.515], ["N", 0.0, 0.0, 0.515], ["N", 0.1667, 0.3333, 0.515], ["N", 0.3333, 0.6667, 0.515], ["N", 0.3333, 0.1667, 0.515], ["N", 0.5, 0.5, 0.515], ["N", 0.6667, 0.8333, 0.515], ["N", 0.5, 0.0, 0.515], ["N", 0.6667, 0.3333, 0.515], ["N", 0.8333, 0.6667, 0.515], ["N", 0.8333, 0.1667, 0.515], ["Ga", 0.0, 0.5, 0.4744], ["Ga", 0.1667, 0.8333, 0.4744], ["Ga", 0.0, 0.0, 0.4744], ["Ga", 0.1667, 0.3333, 0.4744], ["Ga", 0.3333, 0.6667, 0.4744], ["Ga", 0.3333, 0.1667, 0.4744], ["Ga", 0.5, 0.5, 0.4744], ["Ga", 0.6667, 0.8333, 0.4744], ["Ga", 0.5, 0.0, 0.4744], ["Ga", 0.6667, 0.3333, 0.4744], ["Ga", 0.8333, 0.6667, 0.4744], ["Ga", 0.8333, 0.1667, 0.4744], ["N", 0.1667, 0.6667, 0.4611], ["N", 0.3333, 1.0, 0.4611], ["N", 0.1667, 0.1667, 0.4611], ["N", 0.3333, 0.5, 0.4611], ["N", 0.5, 0.8333, 0.4611], ["N", 0.5, 0.3333, 0.4611], ["N", 0.6667, 0.6667, 0.4611], ["N", 0.8333, 1.0, 0.4611], ["N", 0.6667, 0.1667, 0.4611], ["N", 0.8333, 0.5, 0.4611], ["N", 0.0, 0.8333, 0.4611], ["N", 1.0, 0.3333, 0.4611], ["Ga", 0.1667, 0.6667, 0.4205], ["Ga", 0.3333, 1.0, 0.4205], ["Ga", 0.1667, 0.1667, 0.4205], ["Ga", 0.3333, 0.5, 0.4205], ["Ga", 0.5, 0.8333, 0.4205], ["Ga", 0.5, 0.3333, 0.4205], ["Ga", 0.6667, 0.6667, 0.4205], ["Ga", 0.8333, 1.0, 0.4205], ["Ga", 0.6667, 0.1667, 0.4205], ["Ga", 0.8333, 0.5, 0.4205], ["Ga", 0.0, 0.8333, 0.4205], ["Ga", 1.0, 0.3333, 0.4205], ["N", 0.0, 0.5, 0.4072], ["N", 0.1667, 0.8333, 0.4072], ["N", 0.0, 0.0, 0.4072], ["N", 0.1667, 0.3333, 0.4072], ["N", 0.3333, 0.6667, 0.4072], ["N", 0.3333, 0.1667, 0.4072], ["N", 0.5, 0.5, 0.4072], ["N", 0.6667, 0.8333, 0.4072], ["N", 0.5, 0.0, 0.4072], ["N", 0.6667, 0.3333, 0.4072], ["N", 0.8333, 0.6667, 0.4072], ["N", 0.8333, 0.1667, 0.4072], ["Ga", 0.0, 0.5, 0.3666], ["Ga", 0.1667, 0.8333, 0.3666], ["Ga", 0.0, 0.0, 0.3666], ["Ga", 0.1667, 0.3333, 0.3666], ["Ga", 0.3333, 0.6667, 0.3666], ["Ga", 0.3333, 0.1667, 0.3666], ["Ga", 0.5, 0.5, 0.3666], ["Ga", 0.6667, 0.8333, 0.3666], ["Ga", 0.5, 0.0, 0.3666], ["Ga", 0.6667, 0.3333, 0.3666], ["Ga", 0.8333, 0.6667, 0.3666], ["Ga", 0.8333, 0.1667, 0.3666], ["N", 0.1667, 0.6667, 0.3533], ["N", 0.3333, 1.0, 0.3533], ["N", 0.1667, 0.1667, 0.3533], ["N", 0.3333, 0.5, 0.3533], ["N", 0.5, 0.8333, 0.3533], ["N", 0.5, 0.3333, 0.3533], ["N", 0.6667, 0.6667, 0.3533], ["N", 0.8333, 1.0, 0.3533], ["N", 0.6667, 0.1667, 0.3533], ["N", 0.8333, 0.5, 0.3533], ["N", 0.0, 0.8333, 0.3533], ["N", 1.0, 0.3333, 0.3533], ["H", 0.3333, 1.0, 0.3321], ["H", 0.1667, 0.1667, 0.3321], ["H", 0.3333, 0.5, 0.3321], ["H", 0.5, 0.8333, 0.3321], ["H", 0.6667, 0.6667, 0.3321], ["H", 0.6667, 0.1667, 0.3321], ["H", 0.8333, 0.5, 0.3321], ["H", 0.0, 0.8333, 0.3321], ["H", 1.0, 0.3333, 0.3321], ["Ga", 0.9986, 0.4891, 0.9953], ["Ga", 0.1644, 0.8297, 0.0012], ["Ga", 0.01, 0.0085, 0.0006], ["Ga", 0.1711, 0.3357, 0.0025], ["Ga", 0.3339, 0.6687, 0.003], ["Ga", 0.3288, 0.1671, 0.9963], ["Ga", 0.5035, 0.4982, 0.0032], ["Ga", 0.671, 0.8303, 0.0013], ["Ga", 0.494, 0.9954, 0.997], ["Ga", 0.6652, 0.3277, 0.9983], ["Ga", 0.8444, 0.6661, 0.0013], ["Ga", 0.8244, 0.1543, 0.9994], ["N", 0.1611, 0.6578, 0.0135], ["N", 0.331, 0.9995, 0.0125], ["N", 0.1749, 0.1726, 0.0151], ["N", 0.3393, 0.5046, 0.0151], ["N", 0.5053, 0.8355, 0.0129], ["N", 0.5015, 0.3298, 0.0125], ["N", 0.6743, 0.6654, 0.0139], ["N", 0.8338, 0.9962, 0.0143], ["N", 0.6621, 0.1615, 0.0124], ["N", 0.8345, 0.4933, 0.012], ["N", 0.0025, 0.836, 0.0138], ["N", 0.9956, 0.3251, 0.0117], ["Ga", 0.1645, 0.6647, 0.0537], ["Ga", 0.3334, 0.0009, 0.0529], ["Ga", 0.1687, 0.1672, 0.0544], ["Ga", 0.334, 0.5006, 0.055], ["Ga", 0.5014, 0.8352, 0.0537], ["Ga", 0.4997, 0.3311, 0.0533], ["Ga", 0.6683, 0.6671, 0.0544], ["Ga", 0.8339, 0.0002, 0.0541], ["Ga", 0.6655, 0.1656, 0.053], ["Ga", 0.8335, 0.498, 0.053], ["Ga", 0.0006, 0.8343, 0.0541], ["Ga", 0.9986, 0.3326, 0.053], ["N", 0.0, 0.5, 0.0672], ["N", 0.1667, 0.8333, 0.0672], ["N", 0.0, 0.0, 0.0672], ["N", 0.1667, 0.3333, 0.0672], ["N", 0.3333, 0.6667, 0.0672], ["N", 0.3333, 0.1667, 0.0672], ["N", 0.5, 0.5, 0.0672], ["N", 0.6667, 0.8333, 0.0672], ["N", 0.5, 0.0, 0.0672], ["N", 0.6667, 0.3333, 0.0672], ["N", 0.8333, 0.6667, 0.0672], ["N", 0.8333, 0.1667, 0.0672], ["Ga", 0.0, 0.5, 0.1078], ["Ga", 0.1667, 0.8333, 0.1078], ["Ga", 0.0, 0.0, 0.1078], ["Ga", 0.1667, 0.3333, 0.1078], ["Ga", 0.3333, 0.6667, 0.1078], ["Ga", 0.3333, 0.1667, 0.1078], ["Ga", 0.5, 0.5, 0.1078], ["Ga", 0.6667, 0.8333, 0.1078], ["Ga", 0.5, 0.0, 0.1078], ["Ga", 0.6667, 0.3333, 0.1078], ["Ga", 0.8333, 0.6667, 0.1078], ["Ga", 0.8333, 0.1667, 0.1078], ["N", 0.1667, 0.6667, 0.1211], ["N", 0.3333, 1.0, 0.1211], ["N", 0.1667, 0.1667, 0.1211], ["N", 0.3333, 0.5, 0.1211], ["N", 0.5, 0.8333, 0.1211], ["N", 0.5, 0.3333, 0.1211], ["N", 0.6667, 0.6667, 0.1211], ["N", 0.8333, 1.0, 0.1211], ["N", 0.6667, 0.1667, 0.1211], ["N", 0.8333, 0.5, 0.1211], ["N", 0.0, 0.8333, 0.1211], ["N", 1.0, 0.3333, 0.1211], ["Ga", 0.1667, 0.6667, 0.1617], ["Ga", 0.3333, 1.0, 0.1617], ["Ga", 0.1667, 0.1667, 0.1617], ["Ga", 0.3333, 0.5, 0.1617], ["Ga", 0.5, 0.8333, 0.1617], ["Ga", 0.5, 0.3333, 0.1617], ["Ga", 0.6667, 0.6667, 0.1617], ["Ga", 0.8333, 1.0, 0.1617], ["Ga", 0.6667, 0.1667, 0.1617], ["Ga", 0.8333, 0.5, 0.1617], ["Ga", 0.0, 0.8333, 0.1617], ["Ga", 1.0, 0.3333, 0.1617], ["N", 0.0, 0.5, 0.1749], ["N", 0.1667, 0.8333, 0.1749], ["N", 0.0, 0.0, 0.1749], ["N", 0.1667, 0.3333, 0.1749], ["N", 0.3333, 0.6667, 0.1749], ["N", 0.3333, 0.1667, 0.1749], ["N", 0.5, 0.5, 0.1749], ["N", 0.6667, 0.8333, 0.1749], ["N", 0.5, 0.0, 0.1749], ["N", 0.6667, 0.3333, 0.1749], ["N", 0.8333, 0.6667, 0.1749], ["N", 0.8333, 0.1667, 0.1749], ["Ga", 0.0, 0.5, 0.2155], ["Ga", 0.1667, 0.8333, 0.2155], ["Ga", 0.0, 0.0, 0.2155], ["Ga", 0.1667, 0.3333, 0.2155], ["Ga", 0.3333, 0.6667, 0.2155], ["Ga", 0.3333, 0.1667, 0.2155], ["Ga", 0.5, 0.5, 0.2155], ["Ga", 0.6667, 0.8333, 0.2155], ["Ga", 0.5, 0.0, 0.2155], ["Ga", 0.6667, 0.3333, 0.2155], ["Ga", 0.8333, 0.6667, 0.2155], ["Ga", 0.8333, 0.1667, 0.2155], ["N", 0.1667, 0.6667, 0.2288], ["N", 0.3333, 1.0, 0.2288], ["N", 0.1667, 0.1667, 0.2288], ["N", 0.3333, 0.5, 0.2288], ["N", 0.5, 0.8333, 0.2288], ["N", 0.5, 0.3333, 0.2288], ["N", 0.6667, 0.6667, 0.2288], ["N", 0.8333, 1.0, 0.2288], ["N", 0.6667, 0.1667, 0.2288], ["N", 0.8333, 0.5, 0.2288], ["N", 0.0, 0.8333, 0.2288], ["N", 1.0, 0.3333, 0.2288], ["H", 0.3333, 1.0, 0.25], ["H", 0.1667, 0.1667, 0.25], ["H", 0.3333, 0.5, 0.25], ["H", 0.5, 0.8333, 0.25], ["H", 0.6667, 0.6667, 0.25], ["H", 0.6667, 0.1667, 0.25], ["H", 0.8333, 0.5, 0.25], ["H", 0.0, 0.8333, 0.25], ["H", 1.0, 0.3333, 0.25], ["O", 0.1258, 0.2745, 0.8259], ["Al", 0.7346, 0.5398, 0.8009], ["Al", 0.0419, 0.1173, 0.8475], ["Al", 0.9815, 0.1672, 0.6337], ["O", 0.6558, 0.3458, 0.8077], ["O", 0.366, 0.8337, 0.8663], ["Sn", 0.1443, 0.4814, 0.9142], ["Al", 0.211, 0.7873, 0.7326], ["Al", 0.7373, 0.5398, 0.6527], ["O", 0.8305, 0.6347, 0.6201], ["O", 0.7344, 0.6959, 0.8153], ["O", 0.5185, 0.1317, 0.9131], ["O", 0.7269, 0.406, 0.7351], ["Sn", 0.5696, 0.8771, 0.7382], ["Al", 0.8752, 0.8728, 0.804], ["Al", 0.8893, 0.0058, 0.7427], ["Al", 0.2348, 0.027, 0.6915], ["O", 0.8463, 0.9829, 0.9147], ["N", 0.7751, 0.2098, 0.9134], ["Al", 0.4587, 0.1522, 0.9455], ["Al", 0.3701, 0.5353, 0.9522], ["O", 0.104, 0.0058, 0.6684], ["Al", 0.5633, 0.1733, 0.6569], ["N", 0.3907, 0.0459, 0.6719], ["O", 0.2589, 0.9321, 0.7568], ["O", 0.0806, 0.2617, 0.9218], ["N", 0.0207, 0.0629, 0.9643], ["O", 0.1459, 0.7858, 0.9639], ["Al", 0.7878, 0.373, 0.8326], ["Al", 0.2497, 0.2902, 0.8013], ["N", 0.37, 0.0094, 0.8121], ["Al", 0.9661, 0.7183, 0.8417], ["Al", 0.3337, 0.9348, 0.6401], ["Al", 0.5316, 0.8733, 0.8776], ["N", 0.9602, 0.192, 0.8681], ["Al", 0.3002, 0.8002, 0.947], ["Al", 0.6588, 0.0124, 0.6338], ["N", 0.2485, 0.1377, 0.7207], ["N", 0.8423, 0.8751, 0.7682], ["O", 0.534, 0.9454, 0.7726], ["N", 0.9748, 0.4701, 0.9554], ["O", 0.4663, 0.1572, 0.8609], ["O", 0.8717, 0.2586, 0.7148], ["O", 0.1112, 0.5189, 0.8207], ["Al", 0.3151, 0.3358, 0.6364], ["N", 0.1117, 0.5046, 0.8738], ["O", 0.2001, 0.1139, 0.7886], ["Al", 0.1956, 0.0041, 0.8183], ["O", 0.0535, 0.5768, 0.6213], ["O", 0.8262, 0.1514, 0.6189], ["O", 0.864, 0.5529, 0.8266], ["Al", 0.4569, 0.8997, 0.6817], ["Al", 0.4795, 0.212, 0.8025], ["Al", 0.2958, 0.3102, 0.7088], ["Al", 0.1277, 0.3564, 0.6804], ["N", 0.3354, 0.6179, 0.6209], ["N", 0.7532, 0.9539, 0.7145], ["Al", 0.3621, 0.8999, 0.7807], ["O", 0.4555, 0.2157, 0.7661], ["Sn", 0.1763, 0.5261, 0.7842], ["Al", 0.1862, 0.6994, 0.8781], ["N", 0.624, 0.0434, 0.859], ["Al", 0.0015, 0.6942, 0.6342], ["N", 0.1739, 0.6963, 0.9176], ["Al", 0.5649, 0.3641, 0.7458], ["N", 0.6601, 0.8537, 0.6227], ["O", 0.8506, 0.6595, 0.9616], ["O", 0.2285, 0.3777, 0.9656], ["O", 0.9967, 0.0263, 0.6186], ["O", 0.3967, 0.8467, 0.7174], ["O", 0.5759, 0.8978, 0.9139], ["Al", 0.8506, 0.9939, 0.9521], ["O", 0.5253, 0.5417, 0.9648], ["O", 0.9914, 0.1647, 0.7562], ["N", 0.598, 0.7516, 0.873], ["O", 0.0255, 0.6374, 0.7279], ["O", 0.0031, 0.4289, 0.7598], ["O", 0.5533, 0.6908, 0.7435], ["Al", 0.3949, 0.2641, 0.8563], ["O", 0.1158, 0.7804, 0.8591], ["N", 0.8561, 0.9657, 0.8343], ["O", 0.7174, 0.8205, 0.9618], ["O", 0.7304, 0.3565, 0.8673], ["Al", 0.8023, 0.1036, 0.8452], ["O", 0.1206, 0.4994, 0.6706], ["O", 0.8293, 0.7022, 0.8661], ["O", 0.8621, 0.602, 0.773], ["Al", 0.6894, 0.8278, 0.9078], ["O", 0.8298, 0.5143, 0.917], ["Al", 0.6953, 0.6549, 0.9519], ["O", 0.6589, 0.6394, 0.6643], ["Al", 0.806, 0.3592, 0.9368], ["O", 0.154, 0.8499, 0.7036], ["Al", 0.1378, 0.0187, 0.6342], ["Al", 0.272, 0.0979, 0.7549], ["Al", 0.0079, 0.6451, 0.9424], ["Al", 0.8966, 0.4987, 0.7478], ["O", 0.1457, 0.3068, 0.6204], ["Al", 0.1712, 0.2099, 0.9487], ["Al", 0.0087, 0.3025, 0.7369], ["O", 0.602, 0.5119, 0.7716], ["Sn", 0.5172, 0.6727, 0.6414], ["Al", 0.2051, 0.61, 0.6443], ["N", 0.508, 0.0363, 0.6216], ["N", 0.6455, 0.0634, 0.6702], ["Sn", 0.7122, 0.5126, 0.8859], ["O", 0.9653, 0.1904, 0.6693], ["N", 0.325, 0.1865, 0.9569], ["O", 0.4769, 0.4727, 0.621], ["N", 0.1558, 0.8666, 0.6224], ["Al", 0.9758, 0.7169, 0.7003], ["O", 0.198, 0.1036, 0.849], ["O", 0.4, 0.2999, 0.8195], ["Al", 0.439, 0.9984, 0.8472], ["O", 0.8639, 0.2719, 0.8283], ["Al", 0.8051, 0.1245, 0.6913], ["O", 0.6629, 0.6564, 0.9159], ["O", 0.2593, 0.7185, 0.7675], ["N", 0.2882, 0.3486, 0.6721], ["O", 0.6468, 0.2913, 0.9588], ["N", 0.5057, 0.4321, 0.8756], ["O", 0.7576, 0.0799, 0.9625], ["Al", 0.451, 0.5217, 0.757], ["Al", 0.6935, 0.7675, 0.6925], ["N", 0.8213, 0.7307, 0.7105], ["O", 0.1626, 0.3597, 0.7171], ["Al", 0.0509, 0.3729, 0.8454], ["Sn", 0.7687, 0.692, 0.7499], ["O", 0.023, 0.8574, 0.8158], ["O", 0.5386, 0.7722, 0.6801], ["O", 0.3426, 0.6749, 0.9641], ["O", 0.9208, 0.6381, 0.6671], ["Al", 0.6369, 0.187, 0.8846], ["Al", 0.9168, 0.1704, 0.9042], ["Al", 0.6243, 0.0561, 0.9349], ["N", 0.2999, 0.443, 0.7789], ["Al", 0.4843, 0.5702, 0.8913], ["O", 0.4535, 0.4162, 0.7291], ["O", 0.6522, 0.3566, 0.6519], ["N", 0.3518, 0.5381, 0.9155], ["Al", 0.7356, 0.7773, 0.8485], ["N", 0.4568, 0.9828, 0.9576], ["O", 0.3132, 0.7857, 0.6583], ["O", 0.2955, 0.173, 0.6209]]}, "definitions": "The barrier for holes is the channel's valence edge less the insulator's, and that for electrons is the insulator's conduction edge less the channel's. By our own rule, the glass's valence edge passes over one filled level for every 20 anions, which in oxides usually puts it 0.2 to 0.7 eV under the highest, and with nitrogen can put it further. Its conduction edge passes over up to as many empty levels that are spread over fewer than ten atoms.", "run_times": ["r²SCAN and HSE06 on the channel's crystal (4 atoms): 11 s on 16 vCPUs (Intel Xeon).", "melt, quench and vibrations of the glass with PET-MAD, 6 runs (122 atoms): 2,709 to 3,276 s each on 4 vCPUs (AMD EPYC).", "r²SCAN relaxation of the glass in the DFT code, with no result: 1,036 s on 16 vCPUs (AMD EPYC).", "r²SCAN relaxation of the glass in the DFT code, 5 runs (122 atoms): 133 to 293 s each on 16 vCPUs (AMD EPYC, Intel Xeon).", "levels of the glass in the DFT code, once with HSE06 and twice with dielectric-dependent PBE0, 5 runs (122 atoms): 139 to 226 s each on 16 vCPUs (AMD EPYC).", "melt and quench of the insulator on the channel with PET-MAD, 10 runs (312 atoms): 953 to 3,172 s each on 16 vCPUs (AMD EPYC, Intel Xeon).", "r²SCAN relaxation of the stack in the DFT code, 10 runs (402 atoms): 308 to 864 s each on 16 vCPUs (AMD EPYC, Intel Xeon)."]}